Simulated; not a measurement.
{"formula": "TlNpSe2Cl", "space_group": "P2_1/m", "property": "band gap", "method": {"name": "HSE06, without phonons or spin–orbit coupling", "program": "dft", "known_error": "We have no test on such magnets, and in our tests on four magnetic dioxides of actinides HSE06 missed the measured gap by 0.3 eV on average."}, "notes": ["Whether the gap is direct is judged in the zone of the magnetic cell, which is twice as large as the crystal's primitive cell and folds its bands.", "Spin–orbit coupling, which is left out, splits a partly filled f shell, and may change this gap markedly.", "The remaining notes are on the crystal's structure and ground state.", "A partly filled 5f shell has several states in r²SCAN, and a calculation can end in one that is up to 0.1 eV per atom above the lowest, with another gap and another ranking of the magnetic orders.", "The ground state's moments on neptunium are the spins alone, without the orbital moments that spin–orbit coupling brings. The real moments on neptunium, and their order, may be quite different, or they may vanish.", "r²SCAN puts the filled 5f levels of neptunium too high and the empty ones too low, so the real gap may be much wider than r²SCAN's.", "r²SCAN+rVV10 can choose the wrong magnetic order, or give one to a crystal that really has none."], "caution": "The crystal's structure or ground state is in some doubt; see the notes after the results.", "values": {"band_gap_eV": 1.81, "gap_type": "indirect", "least_direct_gap_eV": 1.86, "band_gap_with_spin_orbit_eV": null}, "structure": {"cell": {"a": 8.747, "b": 4.145, "c": 8.922, "beta": 105.93}, "sites": [["Tl", "2e", 0.1884, 0.25, 0.2531], ["Np", "2e", 0.685, 0.25, 0.164], ["Se", "2e", 0.1165, 0.25, 0.8756], ["Se", "2e", 0.5402, 0.25, 0.8312], ["Cl", "2e", 0.7968, 0.25, 0.4625]], "relaxed_in": "r²SCAN+rVV10", "starting_structure": "a calculated one from the Alexandria database"}, "ground_state": {"method": "r²SCAN+rVV10", "program": "dft", "energy_above_hull_meV_per_atom": 64, "band_gap_eV": 0.9, "band_gap_with_spin_orbit_eV": 0.78, "magnetic_order": "antiferromagnetic"}, "notes_on_the_results": {"notes": ["HSE06 with spin–orbit coupling isn't set up here for magnets. The change that the coupling makes in r²SCAN+rVV10 would leave a gap of 1.69 eV, but what it does to this partly filled shell there needn't hold in HSE06.", "The remaining notes are on the crystal's structure and ground state.", "The crystal's relaxation moved far from the starting structure.", "The ground state's band edges weren't searched for again with spin–orbit coupling, so its gap with that may be too wide."]}, "run_times": {"this_property": ["HSE06 single point with band energies, 2 runs (20 atoms, 15 k-points, bands at 9 k-points, spin-polarised): 19 to 37 min each on 32 vCPUs (Intel Xeon).", "PBEsol+U single point, 2 runs (20 atoms, 6 k-points, spin-polarised): 21 s to 2.9 min each on 4 vCPUs (AMD EPYC).", "PBEsol+U search for the lowest filling of the orbitals (20 atoms, 6 k-points, spin-polarised, light settings): 4.6 min on 4 vCPUs (AMD EPYC).", "Together these used 30 vCPU-hours."]}}